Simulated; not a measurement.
{"series": "P in place of Al at the dislocations of AlSb", "what_changes": "the dislocation", "about": "These values are gathered from the members' own records, and the series may have further members that aren't given here. A pair of members is compared in the methods that have both. The methods disagree on it if two put it in opposite orders, each by more than any stated margin, and it's otherwise too close to tell if one is within that margin. Signs are counted likewise. A percentage is null where the mean size is within the margin. Agreement between methods doesn't show that they're right.", "quantities": [{"quantity": "the binding energy at the best place found, with the Fermi level at mid-gap unless a note says otherwise, in eV (positive for attraction)", "methods_and_checks": ["Plane-wave PAW DFT, on periodic arrays of dislocations 1 to 4 nm apart. r²SCAN relaxed the structures, and the other methods are single points. This kind of calculation missed its small check against measurements. In Si, r²SCAN binds neutral O 44% and neutral B 90% more strongly than measured, and neutral Au 53% more weakly, though measurements average over sites. A weaker check of sites, mostly against images of nitride alloys, passed with 9 of 10: in eight cases in GaN, AlN and diamond (four from one experiment) r²SCAN puts the solute on the observed side of the core, as its size alone would, and in GaN it picks the dislocation that gathers more Al, but not the one that gathers more Mg. Binding energies in other hosts, and the charge levels, are unchecked."], "members": [{"member": "30° Shockley partial (Al core)", "note": "Its charge is +1 at the core and 0 in the perfect crystal. The guest has left its site and is bonded to Al, as when it changes places with a neighbour, both at the core and in the perfect crystal. Its record lists doubts.", "r²SCAN": 0.83, "HSE06": 0.89, "dielectric-dependent r²SCAN hybrid": 0.9}, {"member": "30° Shockley partial (Sb core)", "note": "The guest has left its site and is bonded to Al, as when it changes places with a neighbour, both at the core and in the perfect crystal.", "r²SCAN": 0.74, "HSE06": 0.76, "dielectric-dependent r²SCAN hybrid": 0.76}, {"member": "90° Shockley partial (Al core; double period)", "note": "The guest has left its site and is bonded to Al, as when it changes places with a neighbour, both at the core and in the perfect crystal. Its record lists doubts.", "r²SCAN": 1.17, "HSE06": 1.21, "dielectric-dependent r²SCAN hybrid": 1.25}, {"member": "90° Shockley partial (Sb core; double period)", "note": "Its charge is −2 at the core and 0 in the perfect crystal. Its Fermi level is 40% of the way up the gap. The guest has left its site and is bonded to Al, as when it changes places with a neighbour, both at the core and in the perfect crystal. Its record lists doubts."}]}]}